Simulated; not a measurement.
{"formula": "C14H24Cl12MnN8Nb6", "space_group": "Fm-3m", "property": "infrared spectrum", "method": {"name": "r²SCAN+rVV10, from the harmonic vibrations at Γ and the Born charges, with those charges from Berry phases, and with the electronic permittivity in HSE06", "program": "dft", "known_error": "In our tests of r²SCAN on 200 measured infrared and Raman lines of 41 crystals, half of the frequencies were within 1.6% and nine in ten within 7%, soft ones worst, but no intensity was compared with a measurement; none of those tests was on a magnet."}, "notes": ["In our tests HSE06's electronic permittivity was 5% below the measured one in MnO, and 7 to 25% below PBEsol+U's in four oxides.", "Only a few kinds of bond are examined in naming a mode's motion, so it may also stretch others.", "The lines are at their harmonic, transverse frequencies. Stability away from Γ wasn't calculated. Intensities are areas, averaged over directions and for a mole of the formula as it's written. A relative one has the largest as 100, and is null where symmetry forbids the line. Only the main shares of the kinetic energy are given.", "Harmonic stretches of bonds to H lie several per cent above the real ones.", "The remaining notes are on the crystal's structure and ground state.", "Without a U, the gap in r²SCAN+rVV10 of a compound with moments on an open d shell can be several times too narrow.", "r²SCAN+rVV10 can choose the wrong magnetic order, or give one to a crystal that really has none."], "caution": "Some of these results are doubtful; see the notes after them.", "structure": {"cell": {"a": 15.365}, "sites": [["Mn", "4a", 0, 0, 0], ["Nb", "24e", 0.3654, 0, 0], ["C", "24e", 0.219, 0, 0], ["C", "32f", 0.1938, 0.1938, 0.1938], ["N", "8c", 0.25, 0.25, 0.25], ["N", "24e", 0.1435, 0, 0], ["H", "96k", 0.1533, 0.1533, 0.2355], ["Cl", "48i", 0.5, 0.1593, 0.1593]], "relaxed_in": "r²SCAN+rVV10", "starting_structure": "a measured one from the Crystallography Open Database"}, "values": {"infrared_active_lines": 17, "strongest_line_cm-1": 395, "its_intensity_km_per_mol": 1146, "total_intensity_km_per_mol": 4352, "highest_polar_longitudinal_frequency_cm-1": 3172, "lines": [{"frequency_cm-1": 23, "symmetry": "T1g", "relative_intensity": null, "raman_active": false, "kinetic_energy": "Cl 35%, N 28%, Nb 21%"}, {"frequency_cm-1": 80, "symmetry": "T1u", "relative_intensity": 12, "raman_active": false, "kinetic_energy": "C 54%, N 21%", "motion": "shifts CH₃ groups"}, {"frequency_cm-1": 80, "symmetry": "T2g", "relative_intensity": null, "raman_active": true, "kinetic_energy": "C 63%, N 19%, H 15%", "motion": "shifts CH₃ groups"}, {"frequency_cm-1": 95, "symmetry": "T1g", "relative_intensity": null, "raman_active": false, "kinetic_energy": "N 52%, Cl 37%"}, {"frequency_cm-1": 106, "symmetry": "T2u", "relative_intensity": null, "raman_active": false, "kinetic_energy": "C 43%, N 24%, H 18%"}, {"frequency_cm-1": 114, "symmetry": "T1g", "relative_intensity": null, "raman_active": false, "kinetic_energy": "C 65%, H 34%", "motion": "shifts CH₃ groups"}, {"frequency_cm-1": 119, "symmetry": "T2u", "relative_intensity": null, "raman_active": false, "kinetic_energy": "N 42%, C 39%, H 15%"}, {"frequency_cm-1": 120, "symmetry": "Eu", "relative_intensity": null, "raman_active": false, "kinetic_energy": "Cl 100%"}, {"frequency_cm-1": 129, "symmetry": "T1u", "relative_intensity": 2, "raman_active": false, "kinetic_energy": "N 38%, Mn 30%, Cl 17%"}, {"frequency_cm-1": 140, "symmetry": "T1g", "relative_intensity": null, "raman_active": false, "kinetic_energy": "Cl 67%, Nb 22%"}, {"frequency_cm-1": 156, "symmetry": "T2g", "relative_intensity": null, "raman_active": true, "kinetic_energy": "Cl 85%"}, {"frequency_cm-1": 156, "symmetry": "T2u", "relative_intensity": null, "raman_active": false, "kinetic_energy": "Nb 41%, Cl 35%, N 20%"}, {"frequency_cm-1": 158, "symmetry": "T1u", "relative_intensity": 8, "raman_active": false, "kinetic_energy": "Cl 77%"}, {"frequency_cm-1": 158, "symmetry": "A2u", "relative_intensity": null, "raman_active": false, "kinetic_energy": "Cl 100%"}, {"frequency_cm-1": 166, "symmetry": "T1u", "relative_intensity": 43, "raman_active": false, "kinetic_energy": "Mn 46%, N 31%"}, {"frequency_cm-1": 166, "symmetry": "T2g", "relative_intensity": null, "raman_active": true, "kinetic_energy": "Cl 48%, Nb 34%"}, {"frequency_cm-1": 168, "symmetry": "Eg", "relative_intensity": null, "raman_active": true, "kinetic_energy": "Nb 78%"}, {"frequency_cm-1": 186, "symmetry": "T2g", "relative_intensity": null, "raman_active": true, "kinetic_energy": "N 67%", "motion": "shifts CN groups"}, {"frequency_cm-1": 190, "symmetry": "A2g", "relative_intensity": null, "raman_active": false, "kinetic_energy": "H 90%", "motion": "turns CH₃ groups"}, {"frequency_cm-1": 194, "symmetry": "A1u", "relative_intensity": null, "raman_active": false, "kinetic_energy": "H 100%", "motion": "turns CH₃ groups"}, {"frequency_cm-1": 225, "symmetry": "A2g", "relative_intensity": null, "raman_active": false, "kinetic_energy": "Cl 90%"}, {"frequency_cm-1": 234, "symmetry": "T1u", "relative_intensity": 11, "raman_active": false, "kinetic_energy": "Nb 40%, Cl 38%"}, {"frequency_cm-1": 241, "symmetry": "T2u", "relative_intensity": null, "raman_active": false, "kinetic_energy": "Cl 82%"}, {"frequency_cm-1": 242, "symmetry": "A1g", "relative_intensity": null, "raman_active": true, "kinetic_energy": "Nb 64%, Cl 28%"}, {"frequency_cm-1": 248, "symmetry": "Eg", "relative_intensity": null, "raman_active": true, "kinetic_energy": "Cl 98%"}, {"frequency_cm-1": 264, "symmetry": "T1u", "relative_intensity": 1, "raman_active": false, "kinetic_energy": "Cl 57%, Nb 34%"}, {"frequency_cm-1": 276, "symmetry": "T1g", "relative_intensity": null, "raman_active": false, "kinetic_energy": "Cl 50%, Nb 47%"}, {"frequency_cm-1": 295, "symmetry": "T1g", "relative_intensity": null, "raman_active": false, "kinetic_energy": "H 94%", "motion": "turns CH₃ groups"}, {"frequency_cm-1": 295, "symmetry": "Eg", "relative_intensity": null, "raman_active": true, "kinetic_energy": "Cl 96%"}, {"frequency_cm-1": 296, "symmetry": "T2u", "relative_intensity": null, "raman_active": false, "kinetic_energy": "H 95%", "motion": "turns CH₃ groups"}, {"frequency_cm-1": 310, "symmetry": "T2u", "relative_intensity": null, "raman_active": false, "kinetic_energy": "Cl 57%, Nb 21%, C 18%"}, {"frequency_cm-1": 318, "symmetry": "T1u", "relative_intensity": 95, "raman_active": false, "kinetic_energy": "Cl 57%, Nb 24%, C 15%"}, {"frequency_cm-1": 321, "symmetry": "T2g", "relative_intensity": null, "raman_active": true, "kinetic_energy": "C 35%, Cl 32%, Nb 17%"}, {"frequency_cm-1": 329, "symmetry": "A1g", "relative_intensity": null, "raman_active": true, "kinetic_energy": "Cl 69%, Nb 19%"}, {"frequency_cm-1": 348, "symmetry": "T1g", "relative_intensity": null, "raman_active": false, "kinetic_energy": "C 81%", "motion": "turns CN groups"}, {"frequency_cm-1": 352, "symmetry": "T2u", "relative_intensity": null, "raman_active": false, "kinetic_energy": "C 61%, Nb 16%", "motion": "turns CN groups"}, {"frequency_cm-1": 360, "symmetry": "T1u", "relative_intensity": 1, "raman_active": false, "kinetic_energy": "C 60%, Nb 19%"}, {"frequency_cm-1": 371, "symmetry": "Eu", "relative_intensity": null, "raman_active": false, "kinetic_energy": "C 61%, H 38%", "motion": "shifts CH₃ groups"}, {"frequency_cm-1": 372, "symmetry": "Eg", "relative_intensity": null, "raman_active": true, "kinetic_energy": "C 61%, H 38%", "motion": "shifts CH₃ groups"}, {"frequency_cm-1": 377, "symmetry": "Eg", "relative_intensity": null, "raman_active": true, "kinetic_energy": "N 44%, C 36%, Nb 19%", "motion": "shifts CN groups"}, {"frequency_cm-1": 386, "symmetry": "T2g", "relative_intensity": null, "raman_active": true, "kinetic_energy": "C 40%, Nb 33%, Cl 19%"}, {"frequency_cm-1": 395, "symmetry": "T1u", "relative_intensity": 100, "raman_active": false, "kinetic_energy": "N 44%, C 38%", "motion": "shifts CN groups"}, {"frequency_cm-1": 429, "symmetry": "A1g", "relative_intensity": null, "raman_active": true, "kinetic_energy": "N 44%, C 36%, Nb 17%", "motion": "shifts CN groups"}, {"frequency_cm-1": 450, "symmetry": "T2g", "relative_intensity": null, "raman_active": true, "kinetic_energy": "C 48%, H 40%", "motion": "shifts CH₃ groups"}, {"frequency_cm-1": 450, "symmetry": "T1u", "relative_intensity": 2, "raman_active": false, "kinetic_energy": "C 48%, H 40%", "motion": "shifts CH₃ groups"}, {"frequency_cm-1": 747, "symmetry": "A2u", "relative_intensity": null, "raman_active": false, "kinetic_energy": "C 81%, H 19%", "motion": "shifts CH₃ groups"}, {"frequency_cm-1": 747, "symmetry": "A1g", "relative_intensity": null, "raman_active": true, "kinetic_energy": "C 81%, H 19%", "motion": "shifts CH₃ groups"}, {"frequency_cm-1": 943, "symmetry": "T2g", "relative_intensity": null, "raman_active": true, "kinetic_energy": "C 41%, H 32%, N 28%"}, {"frequency_cm-1": 943, "symmetry": "T1u", "relative_intensity": 6, "raman_active": false, "kinetic_energy": "C 41%, H 32%, N 28%"}, {"frequency_cm-1": 1063, "symmetry": "T1g", "relative_intensity": null, "raman_active": false, "kinetic_energy": "H 82%, C 18%", "motion": "turns CH₃ groups"}, {"frequency_cm-1": 1063, "symmetry": "T2u", "relative_intensity": null, "raman_active": false, "kinetic_energy": "H 82%, C 18%", "motion": "turns CH₃ groups"}, {"frequency_cm-1": 1177, "symmetry": "Eu", "relative_intensity": null, "raman_active": false, "kinetic_energy": "H 74%, C 26%", "motion": "turns CH₃ groups"}, {"frequency_cm-1": 1178, "symmetry": "Eg", "relative_intensity": null, "raman_active": true, "kinetic_energy": "H 74%, C 26%", "motion": "turns CH₃ groups"}, {"frequency_cm-1": 1295, "symmetry": "T2g", "relative_intensity": null, "raman_active": true, "kinetic_energy": "H 44%, N 33%, C 23%"}, {"frequency_cm-1": 1296, "symmetry": "T1u", "relative_intensity": 17, "raman_active": false, "kinetic_energy": "H 44%, N 33%, C 23%"}, {"frequency_cm-1": 1429, "symmetry": "T1u", "relative_intensity": 0, "raman_active": false, "kinetic_energy": "H 87%", "motion": "bends CH₃ groups"}, {"frequency_cm-1": 1429, "symmetry": "T2g", "relative_intensity": null, "raman_active": true, "kinetic_energy": "H 87%", "motion": "bends CH₃ groups"}, {"frequency_cm-1": 1460, "symmetry": "T1g", "relative_intensity": null, "raman_active": false, "kinetic_energy": "H 97%", "motion": "bends CH₃ groups"}, {"frequency_cm-1": 1461, "symmetry": "T2u", "relative_intensity": null, "raman_active": false, "kinetic_energy": "H 97%", "motion": "bends CH₃ groups"}, {"frequency_cm-1": 1470, "symmetry": "Eu", "relative_intensity": null, "raman_active": false, "kinetic_energy": "H 98%", "motion": "bends CH₃ groups"}, {"frequency_cm-1": 1474, "symmetry": "Eg", "relative_intensity": null, "raman_active": true, "kinetic_energy": "H 98%", "motion": "bends CH₃ groups"}, {"frequency_cm-1": 1484, "symmetry": "A2u", "relative_intensity": null, "raman_active": false, "kinetic_energy": "H 83%, C 17%", "motion": "bends CH₃ groups"}, {"frequency_cm-1": 1486, "symmetry": "A1g", "relative_intensity": null, "raman_active": true, "kinetic_energy": "H 83%, C 17%", "motion": "bends CH₃ groups"}, {"frequency_cm-1": 1505, "symmetry": "T1u", "relative_intensity": 12, "raman_active": false, "kinetic_energy": "H 94%", "motion": "bends CH₃ groups"}, {"frequency_cm-1": 1506, "symmetry": "T2g", "relative_intensity": null, "raman_active": true, "kinetic_energy": "H 94%", "motion": "bends CH₃ groups"}, {"frequency_cm-1": 2208, "symmetry": "Eg", "relative_intensity": null, "raman_active": true, "kinetic_energy": "C 55%, N 45%", "motion": "stretches C–N"}, {"frequency_cm-1": 2209, "symmetry": "T1u", "relative_intensity": 56, "raman_active": false, "kinetic_energy": "C 55%, N 45%", "motion": "stretches C–N"}, {"frequency_cm-1": 2212, "symmetry": "A1g", "relative_intensity": null, "raman_active": true, "kinetic_energy": "C 55%, N 45%", "motion": "stretches C–N"}, {"frequency_cm-1": 3065, "symmetry": "T2g", "relative_intensity": null, "raman_active": true, "kinetic_energy": "H 98%", "motion": "stretches C–H symmetrically"}, {"frequency_cm-1": 3065, "symmetry": "T1u", "relative_intensity": 0, "raman_active": false, "kinetic_energy": "H 98%", "motion": "stretches C–H symmetrically"}, {"frequency_cm-1": 3071, "symmetry": "A2u", "relative_intensity": null, "raman_active": false, "kinetic_energy": "H 97%", "motion": "stretches C–H symmetrically"}, {"frequency_cm-1": 3071, "symmetry": "A1g", "relative_intensity": null, "raman_active": true, "kinetic_energy": "H 97%", "motion": "stretches C–H symmetrically"}, {"frequency_cm-1": 3167, "symmetry": "T1g", "relative_intensity": null, "raman_active": false, "kinetic_energy": "H 90%", "motion": "stretches C–H antisymmetrically"}, {"frequency_cm-1": 3167, "symmetry": "T2u", "relative_intensity": null, "raman_active": false, "kinetic_energy": "H 90%", "motion": "stretches C–H antisymmetrically"}, {"frequency_cm-1": 3167, "symmetry": "Eu", "relative_intensity": null, "raman_active": false, "kinetic_energy": "H 90%", "motion": "stretches C–H antisymmetrically"}, {"frequency_cm-1": 3168, "symmetry": "Eg", "relative_intensity": null, "raman_active": true, "kinetic_energy": "H 90%", "motion": "stretches C–H antisymmetrically"}, {"frequency_cm-1": 3172, "symmetry": "T2g", "relative_intensity": null, "raman_active": true, "kinetic_energy": "H 90%", "motion": "stretches C–H antisymmetrically"}, {"frequency_cm-1": 3172, "symmetry": "T1u", "relative_intensity": 13, "raman_active": false, "kinetic_energy": "H 90%", "motion": "stretches C–H antisymmetrically"}]}, "ground_state": {"method": "r²SCAN+rVV10", "program": "dft", "energy_above_hull_meV_per_atom": 258, "magnetic_order": "ferromagnetic", "kind_of_order_is_decided_in_this_method": false}, "notes_on_the_results": {"notes": ["Those differ slightly, which adds to the error of any difference between the runs, and can by itself fail a check.", "By symmetry, the optical modes are 7A1g + 9Eg + 13T2g, seen in Raman spectra alone; 17T1u, seen in infrared spectra alone; and A1u + 2A2g + 4A2u + 5Eu + 10T1g + 10T2u, seen in neither.", "The second strongest line, at 318 cm⁻¹, is 95% as strong as the strongest, so a small error could make them change places.", "The Born charges, as means over directions and each element's atoms, are 3.36 for Mn, 1.39 for Nb, 0.20 for C, −0.91 for N, 0.05 for H and −0.70 for Cl. A line's dipole needn't follow from the mean Born charges, since their principal values run from 1.13 to 1.92 for Nb, from −0.03 to 0.48 for C, from −1.88 to −0.54 for N and from −1.56 to −0.24 for Cl. A flat surface's strongest phonon polariton, at which the permittivity is −1, lies at 402 cm⁻¹.", "The lowest vibration at Γ, at 23 cm⁻¹, is too near zero to tell whether the crystal would distort.", "The remaining notes are on the crystal's structure and ground state.", "The magnetic order is undecided, since the lowest states are too close to rank with confidence. The spins lie 10.9 Å or more apart and hardly couple, so they would be paramagnetic at all but the lowest temperatures."]}, "run_times": {"this_property": ["r²SCAN+rVV10 finite-difference Γ-point phonons with their ground state (65 atoms, 3×3×3 k-mesh, spin-polarised): 18 min on 16 vCPUs (Intel Xeon).", "r²SCAN+rVV10 single point with Berry-phase polarisation, 21 runs (65 atoms, 4×4×4 k-mesh, spin-polarised): 21 s to 3.2 min each on 16 vCPUs, summing to 28 min.", "HSE06 single point (65 atoms, 2×2×2 k-mesh, spin-polarised): 99 s on 16 vCPUs (Intel Xeon).", "HSE06 DFPT permittivity and Born charges with their ground state (65 atoms, 2×2×2 k-mesh, further k-points of its own for the field's response, spin-polarised): 4.3 min on 32 vCPUs (AMD EPYC).", "r²SCAN+rVV10 finite-difference Γ-point phonons with their ground state (65 atoms, 5×5×5 k-mesh, spin-polarised): 2.0 h on 16 vCPUs (Intel Xeon).", "Together these used 47 vCPU-hours."]}}